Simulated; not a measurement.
{"formula": "CaZnOS", "space_group": "P6_3mc", "property": "point defect", "of": {"defect": "Ca on Zn's site"}, "method": {"name": "HSE06 supercell at one k-point, with the atoms held where r²SCAN left them after a search in PBEsol, and corrected for its size", "program": "VASP 6.6.1, with our DFT code for the band gap and the permittivities, and pydefect 0.10.1 for the correction"}, "notes": ["An electron that might trap itself beside it wasn't sought. Only the nearest neighbours are listed, so longer bonds may be left out.", "The remaining notes are on the crystal's structure and ground state.", "The gap in r²SCAN is typically 20 to 30% too narrow, by our tests."], "caution": "Some of these results are doubtful; see the notes after them.", "values": {"host_band_gap_eV": 4.04, "stable_charges": [0], "transition_levels": []}, "structure": {"cell": {"a": 3.75, "c": 11.333}, "sites": [["Ca", "2b", "1/3", "2/3", 0], ["Zn", "2a", 0, 0, 0.229], ["O", "2a", 0, 0, 0.0616], ["S", "2b", "1/3", "2/3", 0.3107]], "relaxed_in": "r²SCAN", "starting_structure": "a calculated one from the Materials Project"}, "ground_state": {"method": "r²SCAN", "program": "our DFT code", "energy_above_hull_meV_per_atom": 5, "magnetic_order": "none"}, "notes_on_the_results": {"notes": ["Charges from +2 to −2 were calculated, in a supercell of 56 atoms whose images lie 9.9 Å apart. There, at one mean-value k-point, away from Γ, VASP relaxed 16 defect structures with PBEsol, and then, with r²SCAN, the best at each charge that the defect held. A relaxation stops, often at its first step in the second functional, once it is predicted to gain under 4 meV more in the first or 8 meV in the second, and that gain is counted. One that runs out of steps may have up to 50 meV left. The size correction (after Kumagai and Oba) uses a static permittivity of 10.3.", "VASP then ran HSE06 on two of the defect's structures and on the perfect cell, with the atoms held. Those are the states that were stable in r²SCAN or might become so, and the hybrid hasn't tested any other charge. The valence-band top is the perfect cell's highest level, moved by r²SCAN's step from its k-point to the true top, and the gap of 4.0 eV is HSE06's by our DFT code.", "The defect is neutral at every Fermi level, with no level found in the gap. No positive state was found to be stable in the gap (though the crossing (+1/0) lies only 0.17 eV inside the valence band). No negative state was found to be stable in the gap.", "Counting from the valence-band top, the study from r²SCAN's energies, in the same gap, has no level in the gap.", "At a charge of 0, it has 1 O at 2.10 Å and 3 S at 2.62 Å, where Zn had 1 O at 1.90 Å and 3 S at 2.35 Å.", "HSE06 often makes so wide a gap too narrow, by a few tenths of an eV or, in the widest, by over 2 eV, so levels may lie further from one edge or both than is given, and one just inside the true gap may be missed."], "on_the_method": {"known_error": "This sort of defect wasn't checked systematically, but donors' levels deeper than 0.1 eV were 0.3 eV from measured ones on average, and anion vacancies' 0.5 eV."}}, "run_times": {"this_property": ["Our DFT code, r²SCAN single point (8 atoms, 72 k-points): 8 s on 4 vCPUs (Intel Xeon Platinum 8223CL).", "Our DFT code, HSE06 single point (8 atoms, 50 k-points): 16 s on 16 vCPUs (Intel Xeon).", "Our DFT code, r²SCAN single point with band energies (8 atoms, 192 k-points, bands at 4 k-points): 11 s on 4 vCPUs (Intel Xeon).", "Our DFT code, r²SCAN DFPT Γ-point phonons, permittivity and Born charges with their ground state (8 atoms, 72 k-points, further k-points of its own for the field's response): 42 s on 4 vCPUs (AMD EPYC).", "pydefect, finite-size charge corrections, 19 runs: 2 to 4 s each on 4 vCPUs, summing to 50 s.", "Its runs, timed or not, include those on the perfect crystal, and the semilocal search for the defect's structures."]}}